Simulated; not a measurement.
{"formula": "LaBiOSe2", "space_group": "P4/nmm", "property": "Seebeck coefficient against doping and temperature", "of": {"carriers": "electrons"}, "method": {"name": "Boltzmann equation at a constant relaxation time, on r²SCAN's bands with spin–orbit coupling and without rVV10", "program": "The DFT code and BoltzTraP2 26.3.1", "known_error": "In our tests on 18 doped crystals with gaps under 1 eV in r²SCAN, it missed 76 measured coefficients by 24 μV/K in the median, and nine in ten by under 100. Our checks add no k-points between the lines that a note describes, so a value can occasionally be off by several times what they show, above all where many bands cross near an edge, as in a supercell."}, "notes": ["The undoped values hang on the gap, and the coefficient above all on the assumption that electrons and holes have the same relaxation time. At 300 K they hold only for a perfect crystal, since a real one's defects can outnumber so few carriers.", "Each mass is that of one parabolic band with as many electrons and the same conductivity or Seebeck coefficient. Those are of the electrons alone, and count the undoped crystal's own among them.", "While one sign of carrier conducts, the coefficient depends on how the relaxation time changes with energy, and not on its length. The second set of values has scattering in proportion to the density of states, which in doped crystals missed measurements by more, nearly always falling short, and sometimes had the wrong sign.", "Doping only moves the Fermi level in the static crystal's bands, which is crude at 10²¹ per cm³. Phonon drag and polarons are left out, and whether the crystal can be so doped or so heated isn't calculated.", "The remaining notes are on the crystal's structure and ground state.", "The ground state's two gaps alone don't show whether spin–orbit coupling has inverted the bands.", "Without spin–orbit coupling, the gap in r²SCAN+rVV10 of a compound of Pb, Bi or Po can be far wider than the real one, as it is in PbTe and Bi₂Te₃.", "With spin–orbit coupling a gap in r²SCAN+rVV10 is usually too narrow, unless the bands are inverted, so it needn't be nearer the real one than the gap without."], "caution": "Some of these results are doubtful; see the notes after them.", "values": {"net_doping_per_cm3": [1e+18, 1e+19, 1e+20, 1e+21], "seebeck_coefficient_microvolt_per_K": {"300 K": [-436, -240, -69, -21], "600 K": [-197, -281, -122, -44], "900 K": [-130, -177, -158, -69]}, "seebeck_coefficient_with_scattering_by_density_of_states_microvolt_per_K": {"300 K": [-424, -227, -56, -4], "600 K": [-276, -272, -94, -2], "900 K": [-206, -214, -122, -6]}, "seebeck_coefficient_by_axis_microvolt_per_K": {"a": {"300 K": [-436, -240, -69, -21], "600 K": [-197, -281, -122, -44], "900 K": [-131, -177, -158, -69]}, "c": {"300 K": [-368, -176, -48, -25], "600 K": [346, -84, -113, -62], "900 K": [475, 427, -77, -89]}}, "conductivity_over_relaxation_time_1e18_per_ohm_m_s": {"300 K": [0.21, 2.0, 16, 80], "600 K": [0.72, 1.9, 15, 80], "900 K": [3.0, 3.6, 14, 81]}, "conductivity_over_relaxation_time_by_axis_1e18_per_ohm_m_s": {"a": {"300 K": [0.31, 3.1, 25, 120], "600 K": [1.1, 2.8, 23, 120], "900 K": [4.5, 5.4, 21, 120]}, "c": {"300 K": [0.00022, 0.0018, 0.0072, 0.073], "600 K": [0.0012, 0.0014, 0.0072, 0.073], "900 K": [0.0099, 0.0079, 0.008, 0.073]}}, "undoped_seebeck_coefficient_microvolt_per_K": {"300 K": -221, "600 K": -145, "900 K": -123}, "undoped_seebeck_coefficient_with_scattering_by_density_of_states_microvolt_per_K": {"300 K": -397, "600 K": -250, "900 K": -204}, "undoped_seebeck_coefficient_by_axis_microvolt_per_K": {"a": {"300 K": -222, "600 K": -146, "900 K": -124}, "c": {"300 K": 245, "600 K": 400, "900 K": 479}}, "undoped_conductivity_over_relaxation_time_1e18_per_ohm_m_s": {"300 K": 0.012, "600 K": 0.66, "900 K": 3.0}, "undoped_conductivity_over_relaxation_time_by_axis_1e18_per_ohm_m_s": {"a": {"300 K": 0.018, "600 K": 0.99, "900 K": 4.5}, "c": {"300 K": 2.3e-05, "600 K": 0.0014, "900 K": 0.01}}, "undoped_carriers_of_each_sign_per_cm3": {"300 K": 3.8e+16, "600 K": 2.6e+18, "900 K": 1.4e+19}, "fermi_level_above_the_conduction_band_bottom_eV": {"300 K": [-0.08, -0.02, 0.1, 0.49], "600 K": [-0.14, -0.08, 0.08, 0.48], "900 K": [-0.13, -0.1, 0.05, 0.47]}, "conductivity_mass_in_electron_masses": {"300 K": [0.13, 0.14, 0.17, 0.35], "600 K": [0.16, 0.16, 0.19, 0.35], "900 K": [0.19, 0.19, 0.21, 0.35]}, "seebeck_mass_in_electron_masses": {"300 K": [0.65, 0.63, 0.51, 0.71], "600 K": [0.55, 0.54, 0.5, 0.74], "900 K": [0.52, 0.52, 0.5, 0.79]}, "highest_power_factor_over_relaxation_time_1e10_W_per_m_K2_s": {"300 K": 13, "600 K": 25, "900 K": 39}, "doping_at_that_power_factor_per_cm3": {"300 K": 2e+19, "600 K": 5e+19, "900 K": 1e+21}, "seebeck_coefficient_at_that_power_factor_microvolt_per_K": {"300 K": -173, "600 K": -168, "900 K": -69}, "with_a_coefficient_of_at_least_100_microvolt_per_K": {"highest_power_factor_over_relaxation_time_1e10_W_per_m_K2_s": {"900 K": 35}, "doping_at_that_power_factor_per_cm3": {"900 K": 1e+20}, "seebeck_coefficient_at_that_power_factor_microvolt_per_K": {"900 K": -151}}, "gap_of_these_bands_eV": 0.35}, "structure": {"origin_choice": 2, "cell": {"a": 4.122, "c": 14.644}, "sites": [["La", "2c", 0.25, 0.25, 0.0829], ["Bi", "2c", 0.25, 0.25, 0.6328], ["O", "2a", 0.75, 0.25, 0], ["Se", "2c", 0.25, 0.25, 0.3978], ["Se", "2c", 0.25, 0.25, 0.8121]], "relaxed_in": "r²SCAN+rVV10", "starting_structure": "a calculated one from the Materials Project"}, "ground_state": {"method": "r²SCAN+rVV10", "program": "dft", "energy_above_hull_meV_per_atom": 0, "magnetic_order": "none"}, "notes_on_the_results": {"notes": ["The undoped crystal's own electrons and holes change the coefficient by 10 μV/K or more up to 10¹⁹ per cm³ at 600 K and up to 10¹⁹ at 900 K, and the second set's often at heavier doping and lower temperature too. Those values hang on the gap, and on giving electrons and holes the same relaxation time. r²SCAN usually makes a gap too narrow. HSE06 gives these bands a gap of 0.44 eV.", "The bands have a gap of 0.35 eV, against a gap of 0.89 eV without spin–orbit coupling. r²SCAN puts empty f bands too low and filled ones too high, so these results would be unreliable if the narrow f bands of La lay near a band edge, which this calculation doesn't tell.", "The sums count the calculated bands' states within 1.2 eV of the band edges, with BoltzTraP2's limit on the Fermi function's argument (fd._FD_XMAX) set to 60. For the second set, our script finds the mean squared velocity at each energy in bins of 0.005 meV, on up to eight randomly shifted k-meshes.", "BoltzTraP2 interpolated the bands from 464 k-points that symmetry leaves distinct, and misses further points near the edges by about 2 meV. The crystal's lattice planes lie up to 14.6 Å apart, so each k-point near a band edge was put on a line of 12 across the zone, at right angles to those planes. As a check, the sums were repeated with lines of half as many, and with a Fourier series that is smoother from one line to the next, each time with other random shifts. That changes the given tables of Seebeck coefficients and conductivities by 2% or less, with a coefficient's size taken as at least 86 μV/K and at most 500.", "The values without an axis are for grains of all orientations side by side. It can conduct under 5% as well along c as it does at best, so the coefficient there is of little use, and a few carriers of the other sign can set it.", "The highest power factor is sought among the dopings of 10¹⁷ to 10²¹ per cm³ that give the coefficient the carriers' own sign, and leave the Fermi level within 0.5 eV of the gap. At 900 K it is still rising at one of those limits. At 900 K its coefficient is under 100 μV/K in size, so the carriers' own conduction of heat would leave a poor thermoelectric."]}, "run_times": {"this_property": ["r²SCAN single point, 2 runs (10 atoms): 10 s (32 k-points) and 21 s (243 k-points) on 4 vCPUs (AMD EPYC).", "r²SCAN single point with band energies, 3 runs (10 atoms, 128 k-points): from 16 s (bands at 14 k-points) to 30 s (bands at 79 k-points) on 4 vCPUs (AMD EPYC), summing to 69 s.", "r²SCAN+SOC single point with band energies, 4 runs (10 atoms, 72 k-points): from 21 s (bands at 48 k-points) to 53 s (bands at 164 k-points) on 16 vCPUs, summing to 2.6 min.", "r²SCAN+SOC single point with band energies (10 atoms, 72 k-points, bands at 150 k-points): 4.7 min on 4 vCPUs (Intel Xeon).", "BoltzTraP2, band interpolation and Boltzmann transport, 3 runs (10 atoms, 8 bands): from 18 s to 41 s (both of those: 464 irreducible k-points) on 4 vCPUs (AMD EPYC), summing to 87 s.", "Together these used 73 vCPU-minutes."]}}